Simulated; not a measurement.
{"series": "Ions by the loss of SMe2 from MF3(SMe2), in the gas", "what_changes": "the central atom, M", "about": "These values are gathered from the members' own records, and the series may have further members that aren't given here. A pair of members is compared in the methods that have both. The methods disagree on it if two put it in opposite orders, each by more than any stated margin, and it's otherwise too close to tell if one is within that margin. Signs are counted likewise. A percentage is null where the mean size is within the margin. Agreement between methods doesn't show that they're right.", "quantities": [{"quantity": "the threshold at 0 K of dissociative ionisation, in eV", "methods_and_checks": ["A threshold is the least energy that an electron has to bring for the parts at rest, with no barrier or resonance calculated, and a negative one means that the step gives out energy. Single points in PySCF, in a triple-zeta basis with diffuse functions (quadruple zeta for CCSD(T)), on ωB97X-D3(BJ) structures, with a shared spin–orbit shift and, unless the value is vertical, zero-point energy. A member may never have been made. Each ion has the lowest form that any start reached. Other isomers weren't searched for, and may lie lower. The check that follows covers only the members that are marked as within it. On 16 measured thresholds of dissociative ionisation (of halomethanes, three hydrides and three carbonyls), ωB97M-V is off by a mean of 0.25 eV (2.1%), which passes the limit of 3% that was set beforehand, as do its trends."], "members": [{"member": "e⁻ + BF3(SMe2) → BF3⁺ + Me2S + 2 e⁻", "note": "ωB97M-V is 0.36 eV from CCSD(T) for this value, so the main value is unsure.", "ωB97M-V": 15.63, "PBE0-D3(BJ)": 15.54, "r²SCAN-D4": 15.31, "B2GP-PLYP-D3(BJ)": 15.84, "CCSD(T)": 16.0}, {"member": "e⁻ + AlF3(SMe2) → AlF3⁺ + Me2S + 2 e⁻", "note": "ωB97M-V is 0.39 eV from CCSD(T) for this value, so the main value is unsure.", "ωB97M-V": 15.43, "PBE0-D3(BJ)": 15.31, "r²SCAN-D4": 15.12, "B2GP-PLYP-D3(BJ)": 15.69, "CCSD(T)": 15.82}, {"member": "e⁻ + GaF3(SMe2) → GaF3⁺ + Me2S + 2 e⁻", "note": "ωB97M-V is 0.37 eV from CCSD(T) for this value, so the main value is unsure.", "ωB97M-V": 15.14, "PBE0-D3(BJ)": 15.02, "r²SCAN-D4": 14.9, "B2GP-PLYP-D3(BJ)": 15.43, "CCSD(T)": 15.51}, {"member": "e⁻ + InF3(SMe2) → InF3⁺ + Me2S + 2 e⁻", "ωB97M-V": 14.23, "PBE0-D3(BJ)": 14.08, "r²SCAN-D4": 13.92, "B2GP-PLYP-D3(BJ)": 14.53, "CCSD(T)": 14.54}], "agreement": {"margin": 0.05, "all methods": {"on_each_member's_sign": {"agree": 4, "disagree": 0}, "on_each_pair's_order": {"agree": 6, "disagree": 0}}, "PBE0-D3(BJ) against ωB97M-V": {"on_each_member's_sign": {"agree": 4, "disagree": 0}, "on_each_pair's_order": {"agree": 6, "disagree": 0}, "mean_difference": -0.12, "mean_absolute_difference_as_percent_of_the_mean_size": 0.8, "mean_absolute_difference_in_changes_between_members_as_percent_of_their_mean_size": 4.0}, "r²SCAN-D4 against ωB97M-V": {"on_each_member's_sign": {"agree": 4, "disagree": 0}, "on_each_pair's_order": {"agree": 6, "disagree": 0}, "mean_difference": -0.295, "mean_absolute_difference_as_percent_of_the_mean_size": 2.0, "mean_absolute_difference_in_changes_between_members_as_percent_of_their_mean_size": 5.3}, "B2GP-PLYP-D3(BJ) against ωB97M-V": {"on_each_member's_sign": {"agree": 4, "disagree": 0}, "on_each_pair's_order": {"agree": 6, "disagree": 0}, "mean_difference": 0.265, "mean_absolute_difference_as_percent_of_the_mean_size": 1.8, "mean_absolute_difference_in_changes_between_members_as_percent_of_their_mean_size": 6.7}, "CCSD(T) against ωB97M-V": {"on_each_member's_sign": {"agree": 4, "disagree": 0}, "on_each_pair's_order": {"agree": 6, "disagree": 0}, "mean_difference": 0.36, "mean_absolute_difference_as_percent_of_the_mean_size": 2.4, "mean_absolute_difference_in_changes_between_members_as_percent_of_their_mean_size": 5.3}}}, {"quantity": "the threshold at 0 K of dissociative attachment, with the electron on what remains, in eV", "methods_and_checks": ["A threshold is the least energy that an electron has to bring for the parts at rest, with no barrier or resonance calculated, and a negative one means that the step gives out energy. Single points in PySCF, in a triple-zeta basis with diffuse functions (quadruple zeta for CCSD(T)), on ωB97X-D3(BJ) structures, with a shared spin–orbit shift and, unless the value is vertical, zero-point energy. A member may never have been made. Each ion has the lowest form that any start reached. Other isomers weren't searched for, and may lie lower. Thresholds of attachment aren't checked against measurements."], "members": [{"member": "e⁻ + BF3(SMe2) → BF3⁻ + Me2S", "ωB97M-V": 1.0, "PBE0-D3(BJ)": 0.91, "r²SCAN-D4": 0.89, "B2GP-PLYP-D3(BJ)": 0.98, "CCSD(T)": 1.01}, {"member": "e⁻ + AlF3(SMe2) → AlF3⁻ + Me2S", "ωB97M-V": 0.44, "PBE0-D3(BJ)": 0.28, "r²SCAN-D4": 0.29, "B2GP-PLYP-D3(BJ)": 0.38, "CCSD(T)": 0.33}, {"member": "e⁻ + GaF3(SMe2) → GaF3⁻ + Me2S", "ωB97M-V": -0.53, "PBE0-D3(BJ)": -0.51, "r²SCAN-D4": -0.52, "B2GP-PLYP-D3(BJ)": -0.43, "CCSD(T)": -0.45}, {"member": "e⁻ + InF3(SMe2) → InF3⁻ + Me2S", "ωB97M-V": -1.18, "PBE0-D3(BJ)": -1.17, "r²SCAN-D4": -1.2, "B2GP-PLYP-D3(BJ)": -1.12, "CCSD(T)": -1.15}], "agreement": {"margin": 0.05, "all methods": {"on_each_member's_sign": {"agree": 4, "disagree": 0}, "on_each_pair's_order": {"agree": 6, "disagree": 0}}, "PBE0-D3(BJ) against ωB97M-V": {"on_each_member's_sign": {"agree": 4, "disagree": 0}, "on_each_pair's_order": {"agree": 6, "disagree": 0}, "mean_difference": -0.055, "mean_absolute_difference_as_percent_of_the_mean_size": 8.9, "mean_absolute_difference_in_changes_between_members_as_percent_of_their_mean_size": 8.5}, "r²SCAN-D4 against ωB97M-V": {"on_each_member's_sign": {"agree": 4, "disagree": 0}, "on_each_pair's_order": {"agree": 6, "disagree": 0}, "mean_difference": -0.0675, "mean_absolute_difference_as_percent_of_the_mean_size": 9.2, "mean_absolute_difference_in_changes_between_members_as_percent_of_their_mean_size": 7.6}, "B2GP-PLYP-D3(BJ) against ωB97M-V": {"on_each_member's_sign": {"agree": 4, "disagree": 0}, "on_each_pair's_order": {"agree": 6, "disagree": 0}, "mean_difference": 0.02, "mean_absolute_difference_as_percent_of_the_mean_size": 7.6, "mean_absolute_difference_in_changes_between_members_as_percent_of_their_mean_size": 7.5}, "CCSD(T) against ωB97M-V": {"on_each_member's_sign": {"agree": 4, "disagree": 0}, "on_each_pair's_order": {"agree": 6, "disagree": 0}, "mean_difference": 0.0025, "mean_absolute_difference_as_percent_of_the_mean_size": 7.3, "mean_absolute_difference_in_changes_between_members_as_percent_of_their_mean_size": 7.9}}}]}